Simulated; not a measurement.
{"material": "HfO2 with Mg on 3.12% of the cation sites and compensating vacancies on 1.56% of the O sites, as a (001) film at +1% biaxial strain", "wanted": "its permittivity, stiffness and piezoelectric constants", "series": ["Fluorite oxides with 1 Mg on cation sites and 1 anion vacancy, in a cell of 32 formula units, as a (001) film at +1% strain: the host changes", "HfO2 with 1 X on cation sites and 1 anion vacancy, in a cell of 32 formula units, as a (001) film at +1% strain: the element X changes", "HfO2 with 1 Mg on cation sites and 1 anion vacancy, in a cell of 32 formula units, as a (001) film: the strain changes"], "method": "Plane-wave PAW DFT in our DFT code, at 0 K, in a neutral periodic cell of 32 formula units, Hf31MgO63, with a smooth cutoff centred at 570 eV (510 in HSE06). Structures were searched with the learned potential PET-MAD, and relaxed on the forces of r²SCAN+rVV10. The cations are in one fixed quasi-random arrangement. Vacancies and guest anions are on the lowest sites that a search of each stress-free phase found. The search for the tetragonal phase leans against forms in which Hf and Zr lose their eighth bond, so such a form can lie lower. The film is a bulk cell with no surfaces, whose plane is held at this strain from the same composition's stress-free polar phase (positive is tensile). It can stretch and shear out of that plane. The other phases are clamped to that plane, each in the lowest of the orientations that fit it best. One that wasn't found may last in an orientation that fits less well. Values in r²SCAN, PBEsol and LDA are each relaxed again in that functional, on its own lattice. Gaps are between the last filled and the first empty level on four k-points that include Γ, after a search for lower electronic states, and HSE06's are on the r²SCAN+rVV10 structures. Optical permittivities and Born charges are by perturbation theory, on k-points that our DFT code refines. The ions' harmonic response, the stiffness and the Berry phases are by finite differences on the k-point (¼, ¼, ¼).", "definitions": "Permittivities are relative and at fixed strain, stiffnesses are at fixed field, and piezoelectric constants are the proper ones. All are those of one domain, with no part from moving walls, hopping defects or a change of phase. Axes 1, 2 and 3 are x, y and z, which lie along or near each cell's a, b and c. In the polar phase a is the long axis, and c points along the polarisation as counted from the fluorite structure. The tetragonal phase has a cell like the fluorite's, and its fourfold axis is that of its largest shift, which is usually a. d33f is along the normal of the film, with the plane across it clamped. A mean is a third of the trace. Stiffnesses are the slopes of the stress in the strained state, and C13 is that of σ3. The effective polar frequency is that at which one vibration with all the Born charges' strength would give the ions' part of the permittivity. The shifts are means along axis 3, for a field or a strain along it, and linearity is tested only there. Coordinations are Hoppe's effective ones.", "known_errors": ["Mean errors of r²SCAN+rVV10 against measurements at room temperature, with marks that were set beforehand: monoclinic and polar fluorites' static permittivity, 17% on 4 values (mark 25%); bulk yttria-stabilised zirconia's static permittivity, 21% on 4 values (mark 20%) and 44% on 1 change with doping, which misses; doped tetragonal and cubic films' static permittivity, 41% on 6 values (mark 25%), which misses; yttria-stabilised zirconia's optical permittivity, 9% on 1 value (mark 10%).", "For HfO2 and its alloys alone, the sizes were off by these amounts: static permittivity −31 to +145% (8 values).", "For ZrO2 and its alloys alone, the sizes were off by these amounts: static permittivity −11 to +27% (6 values); optical permittivity +9% (1 value).", "Laboratories differ by up to about half on these permittivities. Stiffnesses, piezoelectric constants, strained films and uncompensated vacancies weren't checked against measurements.", "Against denser k-meshes, in one or two doped cells, the semilocal permittivities, stiffnesses and e33 moved by 0.2% at most, and the shears' e by under 2%, but the one k-point splits tetragonal HfO2's two equal principal values by up to 6%.", "In 16 polar cells VASP, along our DFT code's patterns of shifts, differed on average by 2.9% in the ions' part of ε33, 3.7% in e33 and 0.6% in C33.", "In 3 doped hafnias, the standard deviation between two or three quasi-random arrangements was 0 to 2% in the monoclinic phase's mean static permittivity, 1 to 5% in the polar one's, 18 to 39% in the tetragonal one's and 7 to 43% in e33.", "In 5 doped zirconias, the standard deviation between two or three quasi-random arrangements was 0 to 1% in the monoclinic phase's mean static permittivity, 1 to 10% in the polar one's, 2 to 7% in the tetragonal one's and 3 to 32% in e33."], "doubts": ["Some of these results are doubtful; see the notes after them."], "phases": {"polar orthorhombic (Pca2₁)": {"mean_static_permittivity": {"r²SCAN+rVV10": 21.7, "r²SCAN": 22.5, "PBEsol": 23.1, "LDA": 21.7}, "static_permittivity_normal_to_the_film": {"r²SCAN+rVV10": 22.3, "r²SCAN": 23.3, "PBEsol": 23.4, "LDA": 21.8}, "static_permittivity_11_22_33": {"r²SCAN+rVV10": [19.1, 23.5, 22.3], "r²SCAN": [19.6, 24.7, 23.3], "PBEsol": [20.4, 25.5, 23.4], "LDA": [19.4, 24.0, 21.8]}, "mean_optical_permittivity": {"r²SCAN+rVV10": 4.65, "r²SCAN": 4.63, "PBEsol": 5.05, "LDA": 5.07}, "e33_C_per_m2": {"r²SCAN+rVV10": -1.56, "r²SCAN": -1.51, "PBEsol": -1.52, "LDA": -1.61}, "e31_C_per_m2": {"r²SCAN+rVV10": -1.99, "r²SCAN": -2.4, "PBEsol": -1.96, "LDA": -1.56}, "e32_C_per_m2": {"r²SCAN+rVV10": -1.51, "r²SCAN": -1.59, "PBEsol": -1.48, "LDA": -1.4}, "e15_C_per_m2": {"r²SCAN+rVV10": -0.37, "r²SCAN": -0.45, "PBEsol": -0.37, "LDA": -0.28}, "e24_C_per_m2": {"r²SCAN+rVV10": 0.52, "r²SCAN": 0.49, "PBEsol": 0.56, "LDA": 0.6}, "d33f_pm_per_V": {"r²SCAN+rVV10": -4.08, "r²SCAN": -3.97, "PBEsol": -4.15, "LDA": -4.23}, "C11_C22_C33_GPa": {"r²SCAN+rVV10": [341, 392, 385], "r²SCAN": [307, 387, 385], "PBEsol": [325, 373, 367], "LDA": [370, 394, 381]}, "C23_C13_C12_GPa": {"r²SCAN+rVV10": [121, 97, 119], "r²SCAN": [118, 85, 104], "PBEsol": [118, 97, 116], "LDA": [127, 115, 137]}, "C44_C55_C66_GPa": {"r²SCAN+rVV10": [89, 82, 120], "r²SCAN": [87, 74, 114], "PBEsol": [83, 76, 113], "LDA": [88, 86, 123]}, "gap_eV": {"r²SCAN+rVV10": 4.17, "r²SCAN": 4.27, "PBEsol": 3.76, "LDA": 3.71, "HSE06": 5.35}, "lattice_constants_A": {"r²SCAN+rVV10": [5.275, 5.065, 5.025], "r²SCAN": [5.291, 5.078, 5.042], "PBEsol": [5.273, 5.066, 5.023], "LDA": [5.226, 5.025, 4.976]}, "what_explains_them_in_r²SCAN+rVV10": {"angles_deg": [89.9, 90.0, 90.0], "volume_per_cation_site_A3": 33.57, "density_g_per_cm3": 10.149, "by_element": {"Mg": {"coordination": 5.4, "bond_A": 2.105, "bader_charge_e": 1.77, "mean_born_charge_e": 2.26, "shift_against_O_pm_per_MV_per_cm": 1.02, "shift_against_O_pm_per_percent_of_strain": -2.26}, "Hf": {"coordination": 6.7, "bond_A": 2.135, "bader_charge_e": 2.73, "mean_born_charge_e": 5.16, "shift_against_O_pm_per_MV_per_cm": 0.73, "shift_against_O_pm_per_percent_of_strain": -1.09}, "O": {"coordination": 3.4, "bond_A": 2.134, "bader_charge_e": -1.37, "mean_born_charge_e": -2.58}}, "mean_stress_in_the_plane_GPa": 4.5, "anions'_mean_polar_shift_A": 0.265, "vacancies'_and_guest_anions'_sites": [{"what": "anion vacancy", "bonded_sites": ["Hf", "Hf", "Mg"], "nearest_dopant_A": 2.0}], "effective_polar_frequency_per_cm": 298, "ions'_part_of_the_permittivity_33": {"linear": 17.8, "between fields of ±1 MV/cm": 17.8}, "with_the_ions_clamped": {"e33_C_per_m2": 0.56, "C33_GPa": 438}, "ions'_part_of_e33_C_per_m2": {"linear": -2.13, "between strains of ±0.5%": -2.13}}}, "tetragonal (P4₂/nmc)": {"orientation": "It has its fourfold axis in the film's plane.", "mean_static_permittivity": {"r²SCAN+rVV10": 28.1, "r²SCAN": 28.7, "PBEsol": 29.1, "LDA": 28.5}, "static_permittivity_normal_to_the_film": {"r²SCAN+rVV10": 30.8, "r²SCAN": 32.5, "PBEsol": 32.1, "LDA": 30.3}, "static_permittivity's_principal_values": {"r²SCAN+rVV10": [19.7, 28.6, 36.0], "r²SCAN": [20.0, 30.6, 35.6], "PBEsol": [21.2, 29.5, 36.6], "LDA": [20.7, 27.6, 37.0]}, "mean_optical_permittivity": {"r²SCAN+rVV10": 4.64, "r²SCAN": 4.61, "PBEsol": 5.03, "LDA": 5.05}, "gap_eV": {"r²SCAN+rVV10": 4.61, "r²SCAN": 4.68, "PBEsol": 4.11, "LDA": 4.07, "HSE06": 5.78}, "lattice_constants_A": {"r²SCAN+rVV10": [5.275, 5.065, 5.039], "r²SCAN": [5.291, 5.078, 5.051], "PBEsol": [5.273, 5.066, 5.037], "LDA": [5.226, 5.025, 4.994]}, "share_of_Hf_and_Zr_with_eight_bonds_of_those_that_vacancies_allow": {"r²SCAN+rVV10": 0.15, "r²SCAN": 0.22, "PBEsol": 0.15, "LDA": 0.22}, "what_explains_them_in_r²SCAN+rVV10": {"angles_deg": [87.6, 90.4, 90.0], "volume_per_cation_site_A3": 33.63, "density_g_per_cm3": 10.131, "by_element": {"Mg": {"coordination": 4.5, "bond_A": 2.046, "bader_charge_e": 1.76, "mean_born_charge_e": 2.25, "shift_against_O_pm_per_MV_per_cm": 1.41}, "Hf": {"coordination": 6.4, "bond_A": 2.127, "bader_charge_e": 2.73, "mean_born_charge_e": 5.16, "shift_against_O_pm_per_MV_per_cm": 1.09}, "O": {"coordination": 3.3, "bond_A": 2.127, "bader_charge_e": -1.37, "mean_born_charge_e": -2.58}}, "mean_stress_in_the_plane_GPa": 3.8, "anions'_mean_tetragonal_shift_along_a_b_c_A": [0.31, 0.02, 0.01], "vacancies'_and_guest_anions'_sites": [{"what": "anion vacancy", "bonded_sites": ["Hf", "Hf", "Hf", "Mg"], "nearest_dopant_A": 2.1}], "effective_polar_frequency_per_cm": 252, "ions'_part_of_the_permittivity_33": {"linear": 26.1, "between fields of ±1 MV/cm": 26.2}}}, "monoclinic (P2₁/c)": {"orientation": "It has its long axis (when stress-free) along the film's normal and its twofold axis in the film's plane.", "mean_static_permittivity": {"r²SCAN+rVV10": 17.6, "r²SCAN": 18.1, "PBEsol": 18.6, "LDA": 17.7}, "static_permittivity_normal_to_the_film": {"r²SCAN+rVV10": 14.8, "r²SCAN": 15.3, "PBEsol": 15.5, "LDA": 14.7}, "static_permittivity's_principal_values": {"r²SCAN+rVV10": [14.5, 19.0, 19.2], "r²SCAN": [15.0, 19.5, 19.8], "PBEsol": [15.3, 20.1, 20.4], "LDA": [14.4, 19.0, 19.6]}, "mean_optical_permittivity": {"r²SCAN+rVV10": 4.53, "r²SCAN": 4.5, "PBEsol": 4.9, "LDA": 4.92}, "gap_eV": {"r²SCAN+rVV10": 4.47, "r²SCAN": 4.56, "PBEsol": 4.01, "LDA": 3.95, "HSE06": 5.63}, "lattice_constants_A": {"r²SCAN+rVV10": [5.275, 5.065, 5.212], "r²SCAN": [5.291, 5.078, 5.24], "PBEsol": [5.273, 5.066, 5.225], "LDA": [5.226, 5.025, 5.174]}, "what_explains_them_in_r²SCAN+rVV10": {"angles_deg": [99.1, 90.0, 90.0], "volume_per_cation_site_A3": 34.37, "density_g_per_cm3": 9.912, "by_element": {"Mg": {"coordination": 5.8, "bond_A": 2.124, "bader_charge_e": 1.77, "mean_born_charge_e": 2.27, "shift_against_O_pm_per_MV_per_cm": 0.59}, "Hf": {"coordination": 6.7, "bond_A": 2.129, "bader_charge_e": 2.72, "mean_born_charge_e": 5.09, "shift_against_O_pm_per_MV_per_cm": 0.42}, "O": {"coordination": 3.4, "bond_A": 2.13, "bader_charge_e": -1.37, "mean_born_charge_e": -2.54}}, "mean_stress_in_the_plane_GPa": 3.3, "vacancies'_and_guest_anions'_sites": [{"what": "anion vacancy", "bonded_sites": ["Hf", "Hf", "Mg"], "nearest_dopant_A": 2.1}], "effective_polar_frequency_per_cm": 336, "ions'_part_of_the_permittivity_33": {"linear": 10.4, "between fields of ±1 MV/cm": 10.4}}}}, "changes": {"from": "HfO2 with Mg on 3.12% of the cation sites and compensating vacancies on 1.56% of the O sites, as a (001) film at 0% biaxial strain", "the polar phase's static permittivity normal to the film": {"r²SCAN+rVV10": 0.7, "r²SCAN": 1.0, "PBEsol": 0.9, "LDA": 0.5, "methods_agree_on_the_sign": "yes"}, "the polar phase's e33, in C/m²": {"r²SCAN+rVV10": -0.31, "r²SCAN": -0.36, "PBEsol": -0.32, "LDA": -0.28, "methods_agree_on_the_sign": "yes"}, "the polar phase's d33 with its plane clamped, in pm/V": {"r²SCAN+rVV10": -0.98, "r²SCAN": -1.1, "PBEsol": -1.04, "LDA": -0.91, "methods_agree_on_the_sign": "yes"}, "the tetragonal phase's static permittivity normal to the film, with its fourfold axis in the film's plane": {"r²SCAN+rVV10": -15.9, "r²SCAN": -0.3, "PBEsol": -2.1, "LDA": -8.5, "methods_agree_on_the_sign": "too close to tell", "note": "In at least one method the other case's tetragonal cell is far from its pure phase."}, "the monoclinic phase's static permittivity normal to the film, with its long axis (when stress-free) along the film's normal and its twofold axis in the film's plane": {"r²SCAN+rVV10": 0.3, "r²SCAN": 0.4, "PBEsol": 0.3, "LDA": 0.3, "methods_agree_on_the_sign": "yes"}}, "r²SCAN+rVV10_structure_of_the_polar_phase": {"cell_A": [[10.55, 0.0, 0.0], [0.0, 10.131, 0.0], [-0.003, 0.018, 10.051]], "fractional_positions": {"Mg": "0.9684 0.9709 0.9838", "Hf": "0.9835 0.9920 0.5020; 0.0146 0.7603 0.7532; 0.0149 0.7607 0.2487; 0.9840 0.4889 0.9978; 0.9825 0.4964 0.5047; 0.0148 0.2557 0.7499; 0.0107 0.2674 0.2680; 0.7683 0.9914 0.7503; 0.7722 0.9920 0.2447; 0.7348 0.7585 0.0018; 0.7338 0.7605 0.4998; 0.7656 0.4907 0.7518; 0.7661 0.4940 0.2490; 0.7372 0.2526 0.0015; 0.7324 0.2568 0.5004; 0.4832 0.9898 0.0011; 0.4826 0.9908 0.5010; 0.5167 0.7588 0.7499; 0.5162 0.7605 0.2520; 0.4896 0.4952 0.9983; 0.4838 0.4923 0.4985; 0.5182 0.2578 0.7490; 0.5180 0.2570 0.2501; 0.2619 0.9888 0.7552; 0.2628 0.9902 0.2523; 0.2309 0.7603 0.0016; 0.2325 0.7589 0.5009; 0.2656 0.4959 0.7474; 0.2665 0.4930 0.2465; 0.2522 0.2636 0.9900; 0.2358 0.2582 0.5002", "O": "0.8606 0.8488 0.8697; 0.8842 0.8554 0.6232; 0.8660 0.8591 0.3751; 0.8782 0.8452 0.1255; 0.9343 0.5869 0.8203; 0.8155 0.5916 0.5719; 0.9323 0.5912 0.3223; 0.8154 0.5849 0.0669; 0.8667 0.3528 0.8769; 0.8839 0.3566 0.6264; 0.8649 0.3582 0.3785; 0.8911 0.3541 0.1282; 0.9319 0.0893 0.8112; 0.8149 0.0894 0.5676; 0.9354 0.0924 0.3218; 0.8320 0.0942 0.0729; 0.6133 0.8936 0.8766; 0.6338 0.8937 0.6257; 0.6148 0.8939 0.3762; 0.6335 0.8960 0.1255; 0.6809 0.6569 0.8211; 0.5657 0.6605 0.5684; 0.6829 0.6598 0.3199; 0.5667 0.6606 0.0731; 0.6171 0.3925 0.8747; 0.6346 0.3936 0.6247; 0.6149 0.3937 0.3747; 0.6395 0.3908 0.1247; 0.6816 0.1575 0.8220; 0.5662 0.1589 0.5706; 0.6848 0.1596 0.3189; 0.5676 0.1568 0.0711; 0.3649 0.8564 0.8772; 0.3825 0.8569 0.6275; 0.3652 0.8558 0.3770; 0.3844 0.8570 0.1265; 0.4335 0.5919 0.8195; 0.3169 0.5910 0.5692; 0.4317 0.5896 0.3176; 0.3150 0.5859 0.0669; 0.3710 0.3604 0.8697; 0.3856 0.3560 0.6224; 0.3636 0.3565 0.3714; 0.3921 0.3579 0.1210; 0.4278 0.0954 0.8264; 0.3151 0.0912 0.5742; 0.4315 0.0912 0.3221; 0.3068 0.0918 0.0728; 0.1151 0.8894 0.8777; 0.1328 0.8952 0.6270; 0.1147 0.8932 0.3782; 0.1359 0.8893 0.1301; 0.1822 0.6590 0.8207; 0.0672 0.6607 0.5728; 0.1842 0.6585 0.3216; 0.0699 0.6491 0.0761; 0.1198 0.3934 0.8769; 0.1359 0.3934 0.6256; 0.1147 0.3994 0.3773; 0.1358 0.3591 0.1250; 0.1779 0.1566 0.8310; 0.0663 0.1625 0.5682; 0.1783 0.1590 0.3191"}}, "notes_on_the_results": {"doubts": ["In every method the tetragonal cell has distorted with the cell's own period, and only 15 to 22% of the Hf and Zr that could have eight bonds keep them. That can halve its permittivity."]}, "run_times": ["one phase's search with PET-MAD, and its r²SCAN+rVV10 relaxations in our DFT code, 3 runs (95 atoms): 520 to 894 s each on 4 vCPUs (AMD EPYC).", "one phase's search with PET-MAD, and its r²SCAN+rVV10 relaxations in our DFT code, 3 runs (95 atoms): 533 to 1,106 s each on 8 vCPUs (AMD EPYC).", "one phase's r²SCAN+rVV10 relaxations in our DFT code as a clamped film, with starts and steps from PET-MAD, 3 runs (95 atoms): 129 to 458 s each on 8 vCPUs (AMD EPYC, Intel Xeon).", "r²SCAN+rVV10 relaxations and responses to fields and strains, for 3 phases, in our DFT code (95 atoms): 5,746 s on 16 vCPUs (Intel Xeon).", "the phases relaxed again in r²SCAN, in our DFT code, with steps from PET-MAD (95 atoms): 338 s on 8 vCPUs (Intel Xeon).", "r²SCAN relaxations and responses to fields and strains, for 3 phases, in our DFT code (95 atoms): 2,394 s on 16 vCPUs (Intel Xeon).", "the phases relaxed again in PBEsol, in our DFT code, with steps from PET-MAD (95 atoms): 265 s on 8 vCPUs (AMD EPYC).", "PBEsol relaxations and responses to fields and strains, for 3 phases, in our DFT code (95 atoms): 1,498 s on 16 vCPUs (AMD EPYC).", "the phases relaxed again in LDA, in our DFT code, with steps from PET-MAD (95 atoms): 458 s on 8 vCPUs (Intel Xeon).", "LDA relaxations and responses to fields and strains, for 3 phases, in our DFT code (95 atoms): 1,179 s on 16 vCPUs (AMD EPYC).", "HSE06 single points in our DFT code, with a search for lower electronic states (95 atoms): 1,137 s on 16 vCPUs (Intel Xeon)."]}